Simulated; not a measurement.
{"formula": "ScWReO8", "space_group": "P3m1", "property": "orbital make-up of the electronic states", "method": {"name": "r²SCAN+rVV10, with Löwdin's projections of the states", "program": "our DFT code", "known_error": "In our tests on 61 crystals, our DFT code and VASP agreed within 0.05 eV on a centre and 1 point on a share nine times in ten, but another choice of orbitals often changes a share by 10 to 60% of itself, and typically moves a centre by 0.1 eV, or by 0.3 for an early metal's d and 0.7 for a metal's p."}, "notes": ["Our DFT code projects the states on free atoms' orbitals, made orthogonal by Löwdin's method, and our own script averages over energy, so counts and shares are approximate.", "A shell's centre is the mean energy of the middle 80% of its filled states, over all its element's atoms, and its marks are the means around their 10% and 90% points. Its count includes its share of the bonds, so a formally empty shell has one too.", "What a shell has below the lowest energy that is counted, as in the 2s bands of N, O and F, is left out, so its count can be short.", "Energies are from the valence-band top, and states are counted down to −12 eV. A shell may have gaps between its marks, so its centre is a mean and needn't be a level. Weight in a distant band can pull a mark far out, and the centre too.", "The shares of the highest filled and the lowest empty state are means over any states that are degenerate with them. Those within 0.3 eV can differ, since a flatter band nearby can outweigh that state.", "The rest of the states lies in shells that aren't named, such as most elements' outer s, or in no orbital, as between the atoms. Most metals' empty p shells aren't projected on, so their neighbours' counts and shares take in part of that weight.", "The d shell of Sc is wide enough to take in part of the neighbours' states, so its weight in the filled states can be too high.", "These states are calculated without spin–orbit coupling, which would split Re 5d and W 5d.", "The remaining notes are on the crystal's structure and ground state.", "In a wide-gap oxide of Ti, V, Nb, Ta, Mo or W, the gap in r²SCAN+rVV10 is typically 0 to 15% below the measured edge of absorption, by our tests."], "structure": {"cell": {"a": 5.886, "c": 5.735}, "sites": [["Sc", "1a", 0, 0, 0], ["W", "1b", "1/3", "2/3", 0.2828], ["Re", "1c", "2/3", "1/3", 0.6788], ["O", "1b", "1/3", "2/3", 0.5847], ["O", "1c", "2/3", "1/3", 0.3819], ["O", "3d", 0.1672, 0.8328, 0.1837], ["O", "3d", 0.8278, 0.1722, 0.7756]], "relaxed_in": "r²SCAN+rVV10", "starting_structure": "a calculated one, made by putting other elements into a structure from the Materials Project or the Crystallography Open Database and relaxing it with the learned potential PET-OMat"}, "values": {"filled_shells": {"Sc 3d": {"electrons_per_atom": 1.1, "centre_eV": -2.94, "lower_mark_eV": -5.2, "upper_mark_eV": -0.8}, "W 5d": {"electrons_per_atom": 3.1, "centre_eV": -3.28, "lower_mark_eV": -4.0, "upper_mark_eV": -2.3}, "Re 5d": {"electrons_per_atom": 3.8, "centre_eV": -4.93, "lower_mark_eV": -5.4, "upper_mark_eV": -4.2}, "O 2p": {"electrons_per_atom": 4.7, "centre_eV": -2.2, "lower_mark_eV": -4.8, "upper_mark_eV": -0.4}}, "shares_within_0.3_eV_of_the_valence_band_top_percent": {"O 2p": 97, "Sc 3d": 1, "W 5d": 1, "the rest": 1}, "shares_within_0.3_eV_of_the_conduction_band_bottom_percent": {"Re 5d": 44, "O 2p": 38, "Sc 3d": 12, "W 5d": 2, "the rest": 3}, "shares_of_the_highest_filled_state_percent": {"O 2p": 98, "the rest": 1}, "shares_of_the_lowest_empty_state_percent": {"Re 5d": 41, "O 2p": 31, "Sc 3d": 19, "W 5d": 6, "the rest": 3}}, "ground_state": {"method": "r²SCAN+rVV10", "program": "our DFT code", "energy_above_hull_meV_per_atom": 5, "magnetic_order": "none"}, "run_times": {"this_property": ["Our DFT code, r²SCAN+rVV10 single point with density of states (11 atoms, 5×5×5 k-mesh, 1,210-point k-mesh for the density of states): 25 s on 16 vCPUs (Intel Xeon)."]}}